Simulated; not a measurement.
{"formula": "Eu2Be2GeO7", "space_group": "P-42_1m", "property": "band gap and magnetic moments under pressure", "method": {"name": "r²SCAN, from cells of slightly less and more volume with the shape and atoms relaxed, at 0 K", "program": "dft", "known_error": "In our tests of r²SCAN on nine mostly stiff crystals without moments, the gap's dE/d ln V was on average 1.0 eV from the measured one and its dE/dP 7 meV per GPa, though a soft crystal's error per GPa can be many times that, and those tests say nothing of a magnet's slopes."}, "notes": ["The remaining notes are on the crystal's structure and ground state.", "r²SCAN puts Eu's filled 4f levels too high, which narrows the gap of a compound of divalent Eu or closes it, and its volume can be 5% too small. It also binds trivalent Eu too weakly, by about 0.6 eV for each Eu atom beyond its usual error, in our test against measurement.", "Beside the open 4f shell of trivalent Ce, Eu or Yb, the gap in r²SCAN usually opens at the 4f levels, and was 4 to 8 times too narrow in our tests on five oxides.", "r²SCAN can choose the wrong magnetic order, or give one to a crystal that really has none."], "caution": "Some of these results are doubtful; see the notes after them.", "values": {"gap_slope_with_pressure_meV_per_GPa": 4.4, "gap_slope_with_log_volume_eV": -0.68, "least_direct_gap_slope_with_log_volume_eV": -0.76, "log_moment_slope_with_log_volume": 0.13, "hydrostatic_bulk_modulus_GPa": 153}, "structure": {"cell": {"a": 7.495, "c": 4.851}, "sites": [["Eu", "4e", 0.1599, 0.6599, 0.4999], ["Be", "4e", 0.3651, 0.8651, 0.0446], ["Ge", "2a", 0, 0, 0], ["O", "2c", 0, 0.5, 0.8225], ["O", "4e", 0.3578, 0.8578, 0.7187], ["O", "8f", 0.0785, 0.173, 0.7918]], "relaxed_in": "r²SCAN", "starting_structure": "a guess, made by putting other elements into another crystal's structure, and relaxing or resizing it with learned potentials"}, "ground_state": {"method": "r²SCAN", "program": "dft", "energy_above_hull_meV_per_atom": 0, "band_gap_eV": 0.67, "magnetic_order": "antiferromagnetic", "kind_of_order_is_decided_in_this_method": false}, "notes_on_the_results": {"notes": ["With 2% less and more volume (steps of 0.02 in ln V), and the shape and atoms relaxed, in the same magnetic order, the pressure changes by +3.20 and −2.94 GPa, which is a bulk modulus of 153 GPa. Each 1% of volume changes a by 0.31% and c by 0.38%.", "The r²SCAN gap changes by +13 meV when squeezed and by −14 meV when stretched, so dE/d ln V is −0.68 eV and dE/dP is 4.4 meV per GPa.", "The least direct gap changes by +13 meV when squeezed and by −18 meV when stretched, so its dE/d ln V is −0.76 eV and its dE/dP is 5.0 meV per GPa.", "The integral of the spin density's size, which is 1.04 μB per atom, changes by −0.26% when squeezed and by +0.28% when stretched, so d ln m/d ln V is 0.13.", "Its elastic constants didn't settle whether the structure is mechanically stable, and these results are for it with its symmetry kept.", "A slope of under 1 eV in the volume is within the method's error, so even its sign is unsure.", "The remaining notes are on the crystal's structure and ground state.", "Its Eu has a moment of about 6 μB, which marks it as trivalent, or nearly so. The real trivalent ion has no moment in its ground state, since its orbital moment, which is left out here, cancels its spin. r²SCAN also puts its one empty majority-spin 4f level at or just above the Fermi level, which closes any real gap or makes it far too narrow.", "The magnetic order is undecided, since the lowest states are too close to rank with confidence.", "The gap depends on the order: in r²SCAN and on the same k-points, another state, with a net moment of 6.0 μB per formula unit, has a gap that is 0.06 eV narrower.", "In its magnetic order, a distortion shifts atoms by up to 0.01 Å, which is averaged out in the structure that is given."]}, "run_times": {"this_property": ["r²SCAN relaxation in a fixed cell, 6 runs (24 atoms, 144 k-points, spin-polarised): from 43 s (2 steps) to 3.1 min (4 steps) on 16 vCPUs, summing to 8.2 min.", "r²SCAN single point with band energies, 3 runs (24 atoms, 144 k-points, bands at 59 k-points, spin-polarised): 37 to 39 s each on 16 vCPUs (AMD EPYC), summing to 1.9 min.", "Together these used 2.7 vCPU-hours."]}}